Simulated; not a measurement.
{"formula": "KClO4", "space_group": "Pnma", "property": "relaxed structure and ground state", "method": {"name": "RPBE", "program": "dft", "in_general": "The crystal is relaxed with density functional theory in a plane-wave PAW code, using RPBE, a GGA functional, with spin. DFT starts from a learned potential's guess (PET-MAD or PET-OMat) where that lies near the starting structure, and from the starting structure too where the guess goes far. A few collinear magnetic orders are tried wherever a moment survives, and the relaxation keeps the starting symmetry unless such an order lowers it. All this is at 0 K, for perfectly ordered crystals, without zero-point energy, spin–orbit coupling, a Hubbard U or long-range dispersion forces."}, "values": {"volume_Å3_per_atom": 18.56, "density_g_per_cm3": 2.07, "formation_energy_eV_per_atom": -0.5, "band_gap_eV": 5.37, "least_direct_gap_eV": 5.4, "magnetic_order": "none"}, "structure": {"cell": {"a": 9.631, "b": 5.969, "c": 7.75}, "sites": [["K", "4c", 0.1786, 0.25, 0.1669], ["Cl", "4c", 0.0696, 0.25, 0.6954], ["O", "4c", 0.1787, 0.25, 0.5624], ["O", "4c", 0.4317, 0.25, 0.8838], ["O", "8d", 0.0856, 0.0484, 0.8052]], "relaxed_in": "RPBE", "starting_structure": "a measured one from the Crystallography Open Database", "before_relaxation": {"space_group": "Pnma", "cell": {"a": 8.768, "b": 5.624, "c": 7.204}, "sites": [["K", "4c", 0.1804, 0.25, 0.1614], ["Cl", "4c", 0.0695, 0.25, 0.6884], ["O", "4c", 0.194, 0.25, 0.5571], ["O", "4c", 0.4254, 0.25, 0.9061], ["O", "8d", 0.0809, 0.0406, 0.8056]]}}, "measured": ["Measured at 120 K: a = 8.768 Å, b = 5.624 Å and c = 7.204 Å (Marabello et al., Acta Crystallographica A, 2004; COD 9011079). The relaxed volume is 25.4% larger. In the measured cell, the relaxed fractional coordinates put every atom within 0.17 Å of its measured place. One K atom's nearest neighbours in the measured crystal include O at 2.83 Å, and in the relaxed one those two lie 3.28 Å apart."], "notes_on_the_results": {"notes": ["Relaxed KClO₄: space group Pnma, 24 atoms in the primitive cell, 18.56 Å³ per atom, 2.07 g/cm³", "Neighbours: K has 12 O at 3.07 to 3.59 Å [1 more O at 4.22 Å]. Cl has 4 O (1 at 1.46, 1 at 1.47 and 2 at 1.48 Å). O1 has 1 Cl at 1.47 Å and 3 K (1 at 3.07 and 2 at 3.38 Å). O2 has 1 Cl at 1.46 Å and 3 K (1 at 3.28 and 2 at 3.59 Å). O3 has 1 Cl at 1.48 Å and 3 K (1 at 3.08, 1 at 3.11 and 1 at 3.18 Å). The shortest K–Cl distance is 3.80 Å.", "Formation energy: −0.500 eV per atom, from bcc K (space group Im-3m), Cl₂ molecules and O₂ molecules.", "Magnetism: no moments survive from a start with parallel spins.", "Band gap (RPBE): 5.37 eV, indirect, from a point near k = (0, 0, 0.34) to Γ. At their nearest, the two edges' k-points lie 0.28 Å⁻¹ apart. The least direct gap is 5.40 eV, at Γ. Here k is in the reciprocal axes of the conventional cell."]}, "run_times": {"this_calculation": ["RPBE single point, 2 runs (24 atoms): 31 s (90 k-points) and 77 s (24 k-points, spin-polarised) on 4 vCPUs (Intel Xeon).", "RPBE relaxation, 2 runs (24 atoms, 24 k-points): 10 s (2 steps) and 25 s (11 steps) on 4 vCPUs (AMD EPYC).", "RPBE single point with band energies (24 atoms, 24 k-points, bands at 58 k-points): 7 s on 16 vCPUs (AMD EPYC).", "RPBE single point with band energies, 2 runs (24 atoms, 24 k-points): 16 s (bands at 7 k-points) and 25 s (bands at 22 k-points) on 4 vCPUs (Intel Xeon).", "Together these used 14 vCPU-minutes."]}}